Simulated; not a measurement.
{"formula": "Mo2O2(PO4)(P2O7)", "space_group": "P-1", "property": "electric field gradients and quadrupole couplings", "method": {"name": "r²SCAN+U (U = 2.7 eV on Mo)", "program": "dft", "known_error": "In our tests on 74 crystals, none a known magnet or with a U, 83 quadrupole couplings lay typically 10% from the measured ones, but small ones can be far off, and in four salts with nearly degenerate d orbitals Fe's Mössbauer splittings were mostly 1.6 to 3 times too large."}, "notes": ["The gradients are for atoms at rest. Vzz is the tensor's principal value of largest size. A coupling is the size of eQVzz/h, for the isotope's tabulated quadrupole moment Q (Stone, IAEA, INDC(NDS)-0833, 2021). A site's number counts its element's sites in the structure's order.", "The gradients are those of the magnetic state, whose order, uneven filling of the orbitals or slight distortion can give a site a gradient or an asymmetry that the structure's symmetry forbids. Where it makes a site's atoms differ, the largest is given. An NQR line leaves out the hyperfine field of that order, which would split it.", "The remaining notes are on the crystal's structure and ground state.", "The gap in r²SCAN+U may be too narrow, but a U on Mo or W can also open a gap in a crystal that is really a metal.", "r²SCAN+U can choose the wrong magnetic order, or give one to a crystal that really has none.", "A U can give moments to a compound with one d electron that really has none, as it does the metal SrVO₃, and VO₂, whose ions really pair."], "caution": "Some of these results are doubtful; see the notes after them.", "structure": {"cell": {"a": 8.903, "b": 8.862, "c": 8.999, "alpha": 106.53, "beta": 110.92, "gamma": 109.62}, "sites": [["Mo", "2i", 0.1826, 0.1651, 0.3379], ["Mo", "2i", 0.1733, 0.515, 0.8422], ["P", "2i", 0.0167, 0.7637, 0.0156], ["P", "2i", 0.4211, 0.3275, 0.7642], ["P", "2i", 0.4197, 0.5922, 0.6533], ["O", "2i", 0.0318, 0.614, 0.3426], ["O", "2i", 0.0158, 0.8953, 0.6642], ["O", "2i", 0.1021, 0.1874, 0.1066], ["O", "2i", 0.1059, 0.4101, 0.9858], ["O", "2i", 0.1367, 0.7121, 0.9429], ["O", "2i", 0.1406, 0.9134, 0.2065], ["O", "2i", 0.2664, 0.3437, 0.7967], ["O", "2i", 0.2863, 0.4379, 0.4643], ["O", "2i", 0.3064, 0.6312, 0.7425], ["O", "2i", 0.3354, 0.1779, 0.577], ["O", "2i", 0.4436, 0.6834, 0.0899], ["O", "2i", 0.4447, 0.2433, 0.3317], ["O", "2i", 0.4718, 0.484, 0.233]], "relaxed_in": "r²SCAN+U (U = 2.7 eV on Mo)", "starting_structure": "a calculated one from the Materials Project"}, "values": {"sites": {"Mo1": {"Vzz_1e21_V_per_m2": 3.05, "asymmetry": 0.35, "isotope": "95Mo", "quadrupole_coupling_size_MHz": 1.62, "highest_NQR_line_MHz": 0.476}, "Mo2": {"Vzz_1e21_V_per_m2": -6.4, "asymmetry": 0.92, "isotope": "95Mo", "quadrupole_coupling_size_MHz": 3.4, "highest_NQR_line_MHz": 0.912}, "P1": {"Vzz_1e21_V_per_m2": 2.95, "asymmetry": 0.77}, "P2": {"Vzz_1e21_V_per_m2": 5.63, "asymmetry": 0.93}, "P3": {"Vzz_1e21_V_per_m2": -5.66, "asymmetry": 0.87}, "O1": {"Vzz_1e21_V_per_m2": -4.96, "asymmetry": 0.2, "Vzz_axis": "towards a neighbouring Mo", "isotope": "17O", "quadrupole_coupling_size_MHz": 3.07, "highest_NQR_line_MHz": 0.915}, "O2": {"Vzz_1e21_V_per_m2": -5.23, "asymmetry": 0.08, "Vzz_axis": "towards a neighbouring Mo", "isotope": "17O", "quadrupole_coupling_size_MHz": 3.24, "highest_NQR_line_MHz": 0.971}, "O3": {"Vzz_1e21_V_per_m2": 10.8, "asymmetry": 0.27, "Vzz_axis": "towards a neighbouring P", "isotope": "17O", "quadrupole_coupling_size_MHz": 6.71, "highest_NQR_line_MHz": 1.98}, "O4": {"Vzz_1e21_V_per_m2": 10.4, "asymmetry": 0.35, "Vzz_axis": "towards a neighbouring P", "isotope": "17O", "quadrupole_coupling_size_MHz": 6.44, "highest_NQR_line_MHz": 1.89}, "O5": {"Vzz_1e21_V_per_m2": 10.1, "asymmetry": 0.5, "Vzz_axis": "towards a neighbouring P", "isotope": "17O", "quadrupole_coupling_size_MHz": 6.25, "highest_NQR_line_MHz": 1.8}, "O6": {"Vzz_1e21_V_per_m2": 10.1, "asymmetry": 0.17, "Vzz_axis": "at 14° to its shortest bond (to P)", "isotope": "17O", "quadrupole_coupling_size_MHz": 6.26, "highest_NQR_line_MHz": 1.87}, "O7": {"Vzz_1e21_V_per_m2": 10.4, "asymmetry": 0.31, "Vzz_axis": "at 14° to its shortest bond (to P)", "isotope": "17O", "quadrupole_coupling_size_MHz": 6.43, "highest_NQR_line_MHz": 1.89}, "O8": {"Vzz_1e21_V_per_m2": 10.1, "asymmetry": 0.19, "Vzz_axis": "at 15° to its shortest bond (to P)", "isotope": "17O", "quadrupole_coupling_size_MHz": 6.26, "highest_NQR_line_MHz": 1.87}, "O9": {"Vzz_1e21_V_per_m2": 9.61, "asymmetry": 0.68, "Vzz_axis": "at 14° to its shortest bond (to P)", "isotope": "17O", "quadrupole_coupling_size_MHz": 5.95, "highest_NQR_line_MHz": 1.66}, "O10": {"Vzz_1e21_V_per_m2": 9.84, "asymmetry": 0.31, "Vzz_axis": "at 16° to its shortest bond (to P)", "isotope": "17O", "quadrupole_coupling_size_MHz": 6.09, "highest_NQR_line_MHz": 1.79}, "O11": {"Vzz_1e21_V_per_m2": 9.36, "asymmetry": 0.16, "Vzz_axis": "towards a neighbouring P", "isotope": "17O", "quadrupole_coupling_size_MHz": 5.79, "highest_NQR_line_MHz": 1.73}, "O12": {"Vzz_1e21_V_per_m2": 8.84, "asymmetry": 0.23, "Vzz_axis": "towards a neighbouring P", "isotope": "17O", "quadrupole_coupling_size_MHz": 5.47, "highest_NQR_line_MHz": 1.62}, "O13": {"Vzz_1e21_V_per_m2": 11.9, "asymmetry": 0.62, "Vzz_axis": "at 29° to its shortest bond (to P)", "isotope": "17O", "quadrupole_coupling_size_MHz": 7.39, "highest_NQR_line_MHz": 2.08}}}, "ground_state": {"method": "r²SCAN+U", "program": "dft", "energy_above_hull_meV_per_atom": 10, "magnetic_order": "ferromagnetic", "kind_of_order_is_decided_in_this_method": false}, "notes_on_the_results": {"notes": ["By Löwdin's projections, O13's p orbital along the axis of Vzz holds 1.49 electrons, and the two across it 1.79 each on average; O3's p orbital along the axis of Vzz holds 1.53 electrons, and the two across it 1.78 each on average; O4's p orbital along the axis of Vzz holds 1.52 electrons, and the two across it 1.75 each on average. These counts move charge from anions to cations, so they compare only between sites with like neighbours, and to about 0.03 electron. In our tests such counts followed large changes of a gradient, but not always those of about 10%.", "Where the asymmetry is near 1, Vzz's sign and axis say little.", "The remaining notes are on the crystal's structure and ground state.", "The crystal lies 10 meV per atom above another structure of this formula, one from the Materials Project in space group P2_1/c.", "The magnetic order is undecided, since the lowest states are too close to rank with confidence.", "The gap depends on the order: in r²SCAN+U and on the same k-points, another state, with opposed spins and no net moment, has a gap that is 0.16 eV wider.", "The electrons with a U may settle in several states, and this is the lowest that a search found in this cell."]}, "run_times": {"this_property": ["r²SCAN+U single point with electric field gradients (36 atoms, 96 k-points, spin-polarised): 61 s on 16 vCPUs (AMD EPYC).", "r²SCAN+U single point (36 atoms, 96 k-points, spin-polarised): 3.5 min on 16 vCPUs (Intel Xeon).", "Together these used 72 vCPU-minutes."]}}